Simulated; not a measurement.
{"formula": "Ag3BiF7", "space_group": "Cm", "property": "Bader charges", "method": {"name": "r²SCAN, with Bader's analysis of the density", "program": "our DFT code", "known_error": "In our tests on over 100 crystals, our DFT code's and VASP's mean charges of an element differed by 0.01 e in the median, and by about 0.3 e at most, in perchlorates, where our DFT code's match a calculation with all the electrons."}, "notes": ["Sites are numbered by element in the order of the structure's list, and are given only where an element's atoms differ by 0.05 e or more.", "A Bader charge is not an oxidation state: in a salt it's usually smaller, and in an alloy it also counts how the atoms share the space.", "Our own script averages the atoms' charges, and gives any maximum of the density on a bond between two like atoms of a non-metal or metalloid to those atoms.", "The values leave out spin–orbit coupling.", "The remaining notes are on the crystal's structure and ground state.", "r²SCAN can choose the wrong magnetic order, or give one to a crystal that really has none."], "caution": "The crystal's structure or ground state is in some doubt; see the notes after the results.", "values": {"mean_charges_e": {"Ag": 0.97, "Bi": 2.23, "F": -0.73}, "charges_of_unlike_sites_e": {"Ag1": 0.83, "Ag2": 1.04, "F1": -0.75, "F2": -0.69, "F3": -0.72, "F4": -0.75, "F5": -0.74}, "mean_basin_volumes_Å3": {"Ag": 18.9, "Bi": 17.6, "F": 14.0}}, "structure": {"cell": {"a": 7.962, "b": 7.844, "c": 6.838, "beta": 126.21}, "sites": [["Ag", "2a", 0, 0, 0], ["Ag", "4b", 0.0131, 0.2405, 0.5023], ["Bi", "2a", 0.5306, 0, 0.9719], ["F", "2a", 0.2182, 0, 0.8634], ["F", "2a", 0.5811, 0, 0.6328], ["F", "2a", 0.9181, 0, 0.2888], ["F", "4b", 0.0873, 0.2947, 0.2296], ["F", "4b", 0.4001, 0.2482, 0.7408]], "relaxed_in": "r²SCAN", "starting_structure": "a calculated one from the Alexandria database"}, "ground_state": {"method": "r²SCAN", "program": "our DFT code", "energy_above_hull_meV_per_atom": 39, "magnetic_order": "antiferromagnetic", "kind_of_order_is_decided_in_this_method": false}, "notes_on_the_results": {"notes": ["The remaining notes are on the crystal's structure and ground state.", "The magnetic order is undecided, since the lowest states are too close to rank with confidence.", "The gap depends on the order: in r²SCAN and on the same k-points, another state, with a net moment of 1.0 μB per formula unit, has a gap that is 0.18 eV narrower.", "Without a U, the gap in r²SCAN of a compound with moments on an open d shell can be several times too narrow."]}, "run_times": {"this_property": ["Our DFT code, r²SCAN single point with Bader charges (22 atoms, 120 k-points, spin-polarised): 45 s on 16 vCPUs (AMD EPYC)."]}}